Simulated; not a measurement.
{"material": "amorphous Y₀.₇Ta₀.₃O₁.₈ on 4H-SiC", "family": "amorphous insulators on GaN and silicon carbide", "design": {"channel": "4H-SiC", "host": "Y", "guest": "Ta", "share": 0.3, "nitrogen": 0}, "what": "one periodic stack of amorphous Y₀.₇Ta₀.₃O₁.₈ and 4H-SiC(0001), with two interfaces", "formula": "Ta10Y24C120H24O73Si120", "method": "Quenched from the melt with the learned potential PET-MAD, and partly relaxed in r²SCAN with the channel's inner planes held. The barriers use this stack's line-up, HSE06 edges for the channel, and dielectric-dependent PBE0 edges for the vibrating glass. The channel is two mirrored halves, whose backs are capped with hydrogen and face each other across a gap.", "check_against_measurements": {"summary": "Barriers for holes were compared with 18 photoemission values from three groups, mostly of simple oxides on GaN. A change of insulator within one group's values was 0.63 eV off, against 1.03 eV for predicting no change, but among the metal oxides alone it was hardly better than predicting no change. Barriers for electrons failed the same check (1.6 eV off, no better than no change), and oxynitrides, the interface's own dipole and the other properties are unchecked.", "properties": {"barrier for holes": {"bar": "missed, with an error in a change of 0.63 eV, where 0.5 was allowed and predicting no change gives 1.03", "least_change_taken_as_resolved": "0.65 eV"}}, "failed": {"barrier for electrons": "an error in a change of 1.63 eV, against a bar of 0.50 and 1.60 for predicting no change"}}, "known_limit": "Against 12 measured cases on GaN and SiC, ten of this method's conduction edges were within about 0.8 eV, as often high as low. MgO's was about 3 eV too low, and that of an oxide of Al and Ti 1.5 eV too high. So a change in the barrier for electrons between insulators was no better than predicting none.", "caveats": ["By our own rule, a cell is partly crystallised if its cations' strongest Bragg peak is over half a perfect crystal's. Glassy ones have 0.15 to 0.4 of it, and some lie between.", "The hybrid's gaps of these glasses can miss those of real films by about 2 eV either way. Silica's is 9.9 eV against a measured 8.9 (Afanas'ev and Stesmans, 2000), and MgO's barriers on GaN are 2.3 eV for holes and 0.1 for electrons, against a measured 1.2 and 2.8 (Supardan and colleagues, 2019)."], "quench_ps": 13.8, "partly_crystallised": false, "strongest_bragg_peak_of_the_cations": 0.38, "barriers_ev": {"electrons": 0.103, "holes": 2.634}, "r2scan_gap_at_one_k_point_ev": 2.272, "largest_force_left_ev_angstrom": 0.09, "structure_from_learned_potential": {"lattice_angstrom": [[9.228, 5.328, 0.0], [-9.228, 5.328, 0.0], [0.0, 0.0, 45.725]], "sites_fractional": [["Si", 0.0036, 0.5073, 0.6005], ["Si", 0.1728, 0.8397, 0.6002], ["Si", 0.9977, 0.9974, 0.5994], ["Si", 0.1686, 0.3362, 0.5999], ["Si", 0.3378, 0.6764, 0.5997], ["Si", 0.3391, 0.1715, 0.6008], ["Si", 0.5011, 0.4986, 0.5999], ["Si", 0.67, 0.8391, 0.5992], ["Si", 0.505, 0.0056, 0.5992], ["Si", 0.6687, 0.335, 0.6008], ["Si", 0.8321, 0.667, 0.5993], ["Si", 0.8411, 0.1747, 0.5989], ["C", 0.17, 0.6724, 0.5859], ["C", 0.3376, 0.0048, 0.5862], ["C", 0.1687, 0.1681, 0.5868], ["C", 0.3354, 0.5049, 0.587], ["C", 0.5036, 0.8386, 0.5856], ["C", 0.5025, 0.3345, 0.5857], ["C", 0.6667, 0.6694, 0.5859], ["C", 0.8357, 0.0036, 0.5853], ["C", 0.6705, 0.1701, 0.5859], ["C", 0.8348, 0.5015, 0.5863], ["C", 0.0025, 0.8332, 0.5861], ["C", 0.0059, 0.3414, 0.5857], ["Si", 0.1669, 0.6675, 0.5445], ["Si", 0.334, 0.001, 0.5446], ["Si", 0.1671, 0.167, 0.5449], ["Si", 0.3334, 0.5009, 0.5449], ["Si", 0.5005, 0.8342, 0.5442], ["Si", 0.5003, 0.3332, 0.5446], ["Si", 0.6665, 0.667, 0.5445], ["Si", 0.8336, 0.0005, 0.5443], ["Si", 0.667, 0.1672, 0.5445], ["Si", 0.8334, 0.4999, 0.5448], ["Si", 0.0006, 0.833, 0.5446], ["Si", 0.0011, 0.335, 0.5445], ["C", 0.1667, 0.5, 0.5306], ["C", 0.3333, 0.8333, 0.5306], ["C", 0.1667, 1.0, 0.5306], ["C", 0.3333, 0.3333, 0.5306], ["C", 0.5, 0.6667, 0.5306], ["C", 0.5, 0.1667, 0.5306], ["C", 0.6667, 0.5, 0.5306], ["C", 0.8333, 0.8333, 0.5306], ["C", 0.6667, 1.0, 0.5306], ["C", 0.8333, 0.3333, 0.5306], ["C", 0.0, 0.6667, 0.5306], ["C", 0.0, 0.1667, 0.5306], ["Si", 0.1667, 0.5, 0.4892], ["Si", 0.3333, 0.8333, 0.4892], ["Si", 0.1667, 1.0, 0.4892], ["Si", 0.3333, 0.3333, 0.4892], ["Si", 0.5, 0.6667, 0.4892], ["Si", 0.5, 0.1667, 0.4892], ["Si", 0.6667, 0.5, 0.4892], ["Si", 0.8333, 0.8333, 0.4892], ["Si", 0.6667, 1.0, 0.4892], ["Si", 0.8333, 0.3333, 0.4892], ["Si", 0.0, 0.6667, 0.4892], ["Si", 0.0, 0.1667, 0.4892], ["C", 0.1667, 0.6667, 0.4754], ["C", 0.3333, 0.0, 0.4754], ["C", 0.1667, 0.1667, 0.4754], ["C", 0.3333, 0.5, 0.4754], ["C", 0.5, 0.8333, 0.4754], ["C", 0.5, 0.3333, 0.4754], ["C", 0.6667, 0.6667, 0.4754], ["C", 0.8333, 0.0, 0.4754], ["C", 0.6667, 0.1667, 0.4754], ["C", 0.8333, 0.5, 0.4754], ["C", 0.0, 0.8333, 0.4754], ["C", 0.0, 0.3333, 0.4754], ["Si", 0.1667, 0.6667, 0.4341], ["Si", 0.3333, 0.0, 0.4341], ["Si", 0.1667, 0.1667, 0.4341], ["Si", 0.3333, 0.5, 0.4341], ["Si", 0.5, 0.8333, 0.4341], ["Si", 0.5, 0.3333, 0.4341], ["Si", 0.6667, 0.6667, 0.4341], ["Si", 0.8333, 0.0, 0.4341], ["Si", 0.6667, 0.1667, 0.4341], ["Si", 0.8333, 0.5, 0.4341], ["Si", 0.0, 0.8333, 0.4341], ["Si", 0.0, 0.3333, 0.4341], ["C", 1.0, 0.5, 0.4205], ["C", 0.1667, 0.8333, 0.4205], ["C", 0.0, 0.0, 0.4205], ["C", 0.1667, 0.3333, 0.4205], ["C", 0.3333, 0.6667, 0.4205], ["C", 0.3333, 0.1667, 0.4205], ["C", 0.5, 0.5, 0.4205], ["C", 0.6667, 0.8333, 0.4205], ["C", 0.5, 1.0, 0.4205], ["C", 0.6667, 0.3333, 0.4205], ["C", 0.8333, 0.6667, 0.4205], ["C", 0.8333, 0.1667, 0.4205], ["Si", 1.0, 0.5, 0.3791], ["Si", 0.1667, 0.8333, 0.3791], ["Si", 0.0, 0.0, 0.3791], ["Si", 0.1667, 0.3333, 0.3791], ["Si", 0.3333, 0.6667, 0.3791], ["Si", 0.3333, 0.1667, 0.3791], ["Si", 0.5, 0.5, 0.3791], ["Si", 0.6667, 0.8333, 0.3791], ["Si", 0.5, 1.0, 0.3791], ["Si", 0.6667, 0.3333, 0.3791], ["Si", 0.8333, 0.6667, 0.3791], ["Si", 0.8333, 0.1667, 0.3791], ["C", 0.1667, 0.6667, 0.3653], ["C", 0.3333, 0.0, 0.3653], ["C", 0.1667, 0.1667, 0.3653], ["C", 0.3333, 0.5, 0.3653], ["C", 0.5, 0.8333, 0.3653], ["C", 0.5, 0.3333, 0.3653], ["C", 0.6667, 0.6667, 0.3653], ["C", 0.8333, 0.0, 0.3653], ["C", 0.6667, 0.1667, 0.3653], ["C", 0.8333, 0.5, 0.3653], ["C", 0.0, 0.8333, 0.3653], ["C", 0.0, 0.3333, 0.3653], ["H", 0.1667, 0.6667, 0.3419], ["H", 0.3333, 0.0, 0.3419], ["H", 0.1667, 0.1667, 0.3419], ["H", 0.3333, 0.5, 0.3419], ["H", 0.5, 0.8333, 0.3419], ["H", 0.5, 0.3333, 0.3419], ["H", 0.6667, 0.6667, 0.3419], ["H", 0.8333, 0.0, 0.3419], ["H", 0.6667, 0.1667, 0.3419], ["H", 0.8333, 0.5, 0.3419], ["H", 0.0, 0.8333, 0.3419], ["H", 0.0, 0.3333, 0.3419], ["Si", 0.9951, 0.4965, 0.9995], ["Si", 0.1646, 0.8316, 0.0001], ["Si", 0.9958, 0.9956, 0.0006], ["Si", 0.1648, 0.332, 0.9988], ["Si", 0.3258, 0.6668, 0.9994], ["Si", 0.3305, 0.1652, 0.0011], ["Si", 0.4952, 0.5067, 0.0004], ["Si", 0.6686, 0.834, 0.9995], ["Si", 0.497, 0.0007, 0.9979], ["Si", 0.6619, 0.3353, 0.9988], ["Si", 0.8313, 0.665, 0.002], ["Si", 0.833, 0.1676, 0.9974], ["C", 0.161, 0.6652, 0.0138], ["C", 0.3315, 0.9986, 0.0137], ["C", 0.1632, 0.1639, 0.0135], ["C", 0.328, 0.5011, 0.0138], ["C", 0.4993, 0.8339, 0.012], ["C", 0.4964, 0.3363, 0.0131], ["C", 0.665, 0.6678, 0.0144], ["C", 0.8319, 0.0014, 0.0132], ["C", 0.6648, 0.1677, 0.0118], ["C", 0.8291, 0.497, 0.0138], ["C", 0.9995, 0.8324, 0.0143], ["C", 0.9978, 0.3314, 0.013], ["Si", 0.1656, 0.6662, 0.055], ["Si", 0.3332, 0.9995, 0.055], ["Si", 0.1659, 0.1662, 0.0549], ["Si", 0.332, 0.5002, 0.0549], ["Si", 0.5002, 0.8337, 0.0542], ["Si", 0.4996, 0.334, 0.0548], ["Si", 0.6661, 0.667, 0.0554], ["Si", 0.833, 0.0007, 0.0547], ["Si", 0.6666, 0.1668, 0.054], ["Si", 0.8324, 0.4989, 0.055], ["Si", 0.0005, 0.8334, 0.0554], ["Si", 0.9995, 0.3328, 0.0544], ["C", 0.1667, 0.5, 0.0687], ["C", 0.3333, 0.8333, 0.0687], ["C", 0.1667, 1.0, 0.0687], ["C", 0.3333, 0.3333, 0.0687], ["C", 0.5, 0.6667, 0.0687], ["C", 0.5, 0.1667, 0.0687], ["C", 0.6667, 0.5, 0.0687], ["C", 0.8333, 0.8333, 0.0687], ["C", 0.6667, 1.0, 0.0687], ["C", 0.8333, 0.3333, 0.0687], ["C", 0.0, 0.6667, 0.0687], ["C", 0.0, 0.1667, 0.0687], ["Si", 0.1667, 0.5, 0.1101], ["Si", 0.3333, 0.8333, 0.1101], ["Si", 0.1667, 1.0, 0.1101], ["Si", 0.3333, 0.3333, 0.1101], ["Si", 0.5, 0.6667, 0.1101], ["Si", 0.5, 0.1667, 0.1101], ["Si", 0.6667, 0.5, 0.1101], ["Si", 0.8333, 0.8333, 0.1101], ["Si", 0.6667, 1.0, 0.1101], ["Si", 0.8333, 0.3333, 0.1101], ["Si", 0.0, 0.6667, 0.1101], ["Si", 0.0, 0.1667, 0.1101], ["C", 0.1667, 0.6667, 0.1239], ["C", 0.3333, 0.0, 0.1239], ["C", 0.1667, 0.1667, 0.1239], ["C", 0.3333, 0.5, 0.1239], ["C", 0.5, 0.8333, 0.1239], ["C", 0.5, 0.3333, 0.1239], ["C", 0.6667, 0.6667, 0.1239], ["C", 0.8333, 0.0, 0.1239], ["C", 0.6667, 0.1667, 0.1239], ["C", 0.8333, 0.5, 0.1239], ["C", 0.0, 0.8333, 0.1239], ["C", 0.0, 0.3333, 0.1239], ["Si", 0.1667, 0.6667, 0.1652], ["Si", 0.3333, 0.0, 0.1652], ["Si", 0.1667, 0.1667, 0.1652], ["Si", 0.3333, 0.5, 0.1652], ["Si", 0.5, 0.8333, 0.1652], ["Si", 0.5, 0.3333, 0.1652], ["Si", 0.6667, 0.6667, 0.1652], ["Si", 0.8333, 0.0, 0.1652], ["Si", 0.6667, 0.1667, 0.1652], ["Si", 0.8333, 0.5, 0.1652], ["Si", 0.0, 0.8333, 0.1652], ["Si", 0.0, 0.3333, 0.1652], ["C", 1.0, 0.5, 0.1788], ["C", 0.1667, 0.8333, 0.1788], ["C", 0.0, 0.0, 0.1788], ["C", 0.1667, 0.3333, 0.1788], ["C", 0.3333, 0.6667, 0.1788], ["C", 0.3333, 0.1667, 0.1788], ["C", 0.5, 0.5, 0.1788], ["C", 0.6667, 0.8333, 0.1788], ["C", 0.5, 1.0, 0.1788], ["C", 0.6667, 0.3333, 0.1788], ["C", 0.8333, 0.6667, 0.1788], ["C", 0.8333, 0.1667, 0.1788], ["Si", 1.0, 0.5, 0.2203], ["Si", 0.1667, 0.8333, 0.2203], ["Si", 0.0, 0.0, 0.2203], ["Si", 0.1667, 0.3333, 0.2203], ["Si", 0.3333, 0.6667, 0.2203], ["Si", 0.3333, 0.1667, 0.2203], ["Si", 0.5, 0.5, 0.2203], ["Si", 0.6667, 0.8333, 0.2203], ["Si", 0.5, 1.0, 0.2203], ["Si", 0.6667, 0.3333, 0.2203], ["Si", 0.8333, 0.6667, 0.2203], ["Si", 0.8333, 0.1667, 0.2203], ["C", 0.1667, 0.6667, 0.2341], ["C", 0.3333, 0.0, 0.2341], ["C", 0.1667, 0.1667, 0.2341], ["C", 0.3333, 0.5, 0.2341], ["C", 0.5, 0.8333, 0.2341], ["C", 0.5, 0.3333, 0.2341], ["C", 0.6667, 0.6667, 0.2341], ["C", 0.8333, 0.0, 0.2341], ["C", 0.6667, 0.1667, 0.2341], ["C", 0.8333, 0.5, 0.2341], ["C", 0.0, 0.8333, 0.2341], ["C", 0.0, 0.3333, 0.2341], ["H", 0.1667, 0.6667, 0.2575], ["H", 0.3333, 0.0, 0.2575], ["H", 0.1667, 0.1667, 0.2575], ["H", 0.3333, 0.5, 0.2575], ["H", 0.5, 0.8333, 0.2575], ["H", 0.5, 0.3333, 0.2575], ["H", 0.6667, 0.6667, 0.2575], ["H", 0.8333, 0.0, 0.2575], ["H", 0.6667, 0.1667, 0.2575], ["H", 0.8333, 0.5, 0.2575], ["H", 0.0, 0.8333, 0.2575], ["H", 0.0, 0.3333, 0.2575], ["O", 0.9785, 0.975, 0.9645], ["O", 0.7648, 0.7176, 0.8613], ["Y", 0.7822, 0.5739, 0.7299], ["O", 0.5084, 0.8786, 0.6899], ["O", 0.911, 0.2241, 0.7562], ["O", 0.8693, 0.9599, 0.9099], ["Y", 0.3803, 0.9409, 0.8046], ["O", 0.3343, 0.4319, 0.8535], ["Y", 0.0944, 0.634, 0.9299], ["O", 0.2123, 0.7126, 0.8048], ["O", 0.6688, 0.8454, 0.6355], ["O", 0.2862, 0.3097, 0.9045], ["O", 0.9386, 0.7269, 0.9129], ["Y", 0.1828, 0.5144, 0.6631], ["O", 0.3167, 0.2536, 0.6973], ["O", 0.1541, 0.3836, 0.7087], ["O", 0.5037, 0.0009, 0.6361], ["O", 0.8865, 0.3765, 0.8105], ["O", 0.57, 0.1656, 0.7929], ["O", 0.7994, 0.4966, 0.8531], ["O", 0.3136, 0.6736, 0.964], ["O", 0.9299, 0.6568, 0.7992], ["O", 0.6507, 0.34, 0.9625], ["Y", 0.5316, 0.0247, 0.7304], ["Ta", 0.7795, 0.5775, 0.8882], ["O", 0.693, 0.1878, 0.6975], ["O", 0.8785, 0.5073, 0.6961], ["O", 0.5888, 0.4162, 0.8937], ["O", 0.4898, 0.5233, 0.9647], ["O", 0.5262, 0.2402, 0.7383], ["Y", 0.4711, 0.3562, 0.9366], ["O", 0.6424, 0.5012, 0.7704], ["O", 0.3151, 0.2353, 0.7722], ["Ta", 0.838, 0.8064, 0.937], ["O", 0.7893, 0.7912, 0.7461], ["O", 0.3333, 0.16, 0.9648], ["O", 0.8236, 0.1011, 0.837], ["O", 0.9897, 0.9834, 0.6347], ["O", 0.3423, 0.1728, 0.6371], ["Ta", 0.3551, 0.8697, 0.6662], ["Y", 0.538, 0.2676, 0.6741], ["O", 0.5237, 0.3633, 0.8199], ["O", 0.6717, 0.1394, 0.8821], ["O", 0.1715, 0.836, 0.9632], ["Y", 0.3221, 0.595, 0.8242], ["O", 0.87, 0.4553, 0.9048], ["Y", 0.4198, 0.2789, 0.8626], ["Y", 0.7118, 0.0393, 0.6639], ["Y", 0.7698, 0.1433, 0.7939], ["O", 0.163, 0.4599, 0.7907], ["Y", 0.2645, 0.0737, 0.7315], ["O", 0.0165, 0.5268, 0.6364], ["O", 0.9864, 0.4936, 0.9641], ["O", 0.1894, 0.8495, 0.6368], ["Ta", 0.0199, 0.5504, 0.7908], ["O", 0.8361, 0.6765, 0.9666], ["O", 0.822, 0.6645, 0.6351], ["O", 0.1688, 0.3342, 0.6365], ["O", 0.5027, 0.4882, 0.6352], ["Ta", 0.31, 0.9984, 0.9359], ["O", 0.1223, 0.4898, 0.8555], ["O", 0.1725, 0.027, 0.9189], ["O", 0.6817, 0.8279, 0.9631], ["O", 0.8749, 0.0516, 0.6967], ["O", 0.393, 0.5166, 0.7464], ["Y", 0.1444, 0.3026, 0.7601], ["O", 0.1677, 0.3185, 0.9638], ["Y", 0.5776, 0.723, 0.7653], ["O", 0.593, 0.9342, 0.7691], ["O", 0.8539, 0.1854, 0.634], ["Y", 0.7297, 0.2424, 0.9305], ["Ta", 0.2033, 0.4192, 0.8846], ["O", 0.0561, 0.059, 0.7455], ["Y", 0.7178, 0.5909, 0.8189], ["O", 0.2652, 0.5748, 0.9098], ["Ta", 0.9214, 0.9315, 0.7172], ["Y", 0.9092, 0.3381, 0.7162], ["Y", 0.7439, 0.9199, 0.8688], ["Ta", 0.5129, 0.3004, 0.7785], ["O", 0.4737, 0.1452, 0.9132], ["O", 0.8343, 0.1685, 0.9614], ["O", 0.3862, 0.059, 0.8515], ["Y", 0.1517, 0.1411, 0.6606], ["O", 0.6683, 0.6635, 0.9172], ["O", 0.4724, 0.872, 0.8439], ["O", 0.409, 0.5894, 0.6819], ["O", 0.3074, 0.8627, 0.9066], ["O", 0.662, 0.3259, 0.6361], ["Ta", 0.3816, 0.4509, 0.7084], ["Y", 0.8789, 0.3311, 0.8593], ["O", 0.557, 0.8663, 0.8973], ["O", 0.3394, 0.6989, 0.6359], ["Y", 0.642, 0.6625, 0.6618], ["O", 0.1972, 0.7117, 0.6847], ["O", 0.5764, 0.4836, 0.7005], ["Y", 0.0643, 0.1555, 0.9307], ["O", 0.8313, 0.7439, 0.6941], ["O", 0.9544, 0.5133, 0.7518], ["O", 0.0112, 0.2754, 0.8951], ["O", 0.0885, 0.9533, 0.6964], ["Ta", 0.4747, 0.9794, 0.8784], ["O", 0.5533, 0.6702, 0.8093], ["Y", 0.9889, 0.6984, 0.6668], ["O", 0.3778, 0.0284, 0.6904], ["O", 0.3335, 0.9535, 0.7573], ["O", 0.4838, 0.005, 0.962], ["Y", 0.4842, 0.711, 0.934]]}, "structure_after_r2scan": {"lattice_angstrom": [[9.228, 5.328, 0.0], [-9.228, 5.328, 0.0], [0.0, 0.0, 45.725]], "sites_fractional": [["Si", 0.0032, 0.5039, 0.6001], ["Si", 0.1719, 0.8368, 0.6], ["Si", 0.9966, 0.9954, 0.5993], ["Si", 0.1678, 0.3321, 0.5998], ["Si", 0.3368, 0.6727, 0.5993], ["Si", 0.3387, 0.1688, 0.6004], ["Si", 0.5004, 0.4965, 0.5994], ["Si", 0.6688, 0.8349, 0.599], ["Si", 0.5046, 0.0029, 0.5991], ["Si", 0.6682, 0.3333, 0.6006], ["Si", 0.8322, 0.665, 0.5991], ["Si", 0.8395, 0.1719, 0.5991], ["C", 0.1694, 0.6699, 0.5858], ["C", 0.3371, 0.0023, 0.5863], ["C", 0.1682, 0.1653, 0.5867], ["C", 0.3344, 0.5019, 0.5868], ["C", 0.5029, 0.8359, 0.5856], ["C", 0.502, 0.3326, 0.5855], ["C", 0.6667, 0.6668, 0.5857], ["C", 0.8344, 0.0014, 0.5854], ["C", 0.6698, 0.1682, 0.586], ["C", 0.8347, 0.4996, 0.5863], ["C", 0.0021, 0.8317, 0.5862], ["C", 0.0048, 0.3378, 0.5859], ["Si", 0.1668, 0.6672, 0.5445], ["Si", 0.334, 0.0005, 0.5445], ["Si", 0.167, 0.1664, 0.5448], ["Si", 0.3331, 0.5003, 0.5448], ["Si", 0.5004, 0.8338, 0.5442], ["Si", 0.5003, 0.3328, 0.5445], ["Si", 0.6666, 0.6666, 0.5444], ["Si", 0.8333, 0.0001, 0.5443], ["Si", 0.6669, 0.1669, 0.5445], ["Si", 0.8334, 0.4995, 0.5447], ["Si", 0.0005, 0.8327, 0.5446], ["Si", 0.001, 0.3344, 0.5445], ["C", 0.1667, 0.5, 0.5306], ["C", 0.3333, 0.8333, 0.5306], ["C", 0.1667, 1.0, 0.5306], ["C", 0.3333, 0.3333, 0.5306], ["C", 0.5, 0.6667, 0.5306], ["C", 0.5, 0.1667, 0.5306], ["C", 0.6667, 0.5, 0.5306], ["C", 0.8333, 0.8333, 0.5306], ["C", 0.6667, 1.0, 0.5306], ["C", 0.8333, 0.3333, 0.5306], ["C", 0.0, 0.6667, 0.5306], ["C", 0.0, 0.1667, 0.5306], ["Si", 0.1667, 0.5, 0.4892], ["Si", 0.3333, 0.8333, 0.4892], ["Si", 0.1667, 1.0, 0.4892], ["Si", 0.3333, 0.3333, 0.4892], ["Si", 0.5, 0.6667, 0.4892], ["Si", 0.5, 0.1667, 0.4892], ["Si", 0.6667, 0.5, 0.4892], ["Si", 0.8333, 0.8333, 0.4892], ["Si", 0.6667, 1.0, 0.4892], ["Si", 0.8333, 0.3333, 0.4892], ["Si", 0.0, 0.6667, 0.4892], ["Si", 0.0, 0.1667, 0.4892], ["C", 0.1667, 0.6667, 0.4754], ["C", 0.3333, 0.0, 0.4754], ["C", 0.1667, 0.1667, 0.4754], ["C", 0.3333, 0.5, 0.4754], ["C", 0.5, 0.8333, 0.4754], ["C", 0.5, 0.3333, 0.4754], ["C", 0.6667, 0.6667, 0.4754], ["C", 0.8333, 0.0, 0.4754], ["C", 0.6667, 0.1667, 0.4754], ["C", 0.8333, 0.5, 0.4754], ["C", 0.0, 0.8333, 0.4754], ["C", 0.0, 0.3333, 0.4754], ["Si", 0.1667, 0.6667, 0.4341], ["Si", 0.3333, 0.0, 0.4341], ["Si", 0.1667, 0.1667, 0.4341], ["Si", 0.3333, 0.5, 0.4341], ["Si", 0.5, 0.8333, 0.4341], ["Si", 0.5, 0.3333, 0.4341], ["Si", 0.6667, 0.6667, 0.4341], ["Si", 0.8333, 0.0, 0.4341], ["Si", 0.6667, 0.1667, 0.4341], ["Si", 0.8333, 0.5, 0.4341], ["Si", 0.0, 0.8333, 0.4341], ["Si", 0.0, 0.3333, 0.4341], ["C", 1.0, 0.5, 0.4205], ["C", 0.1667, 0.8333, 0.4205], ["C", 0.0, 0.0, 0.4205], ["C", 0.1667, 0.3333, 0.4205], ["C", 0.3333, 0.6667, 0.4205], ["C", 0.3333, 0.1667, 0.4205], ["C", 0.5, 0.5, 0.4205], ["C", 0.6667, 0.8333, 0.4205], ["C", 0.5, 1.0, 0.4205], ["C", 0.6667, 0.3333, 0.4205], ["C", 0.8333, 0.6667, 0.4205], ["C", 0.8333, 0.1667, 0.4205], ["Si", 1.0, 0.5, 0.3791], ["Si", 0.1667, 0.8333, 0.3791], ["Si", 0.0, 0.0, 0.3791], ["Si", 0.1667, 0.3333, 0.3791], ["Si", 0.3333, 0.6667, 0.3791], ["Si", 0.3333, 0.1667, 0.3791], ["Si", 0.5, 0.5, 0.3791], ["Si", 0.6667, 0.8333, 0.3791], ["Si", 0.5, 1.0, 0.3791], ["Si", 0.6667, 0.3333, 0.3791], ["Si", 0.8333, 0.6667, 0.3791], ["Si", 0.8333, 0.1667, 0.3791], ["C", 0.1667, 0.6667, 0.3653], ["C", 0.3333, 0.0, 0.3653], ["C", 0.1667, 0.1667, 0.3653], ["C", 0.3333, 0.5, 0.3653], ["C", 0.5, 0.8333, 0.3653], ["C", 0.5, 0.3333, 0.3653], ["C", 0.6667, 0.6667, 0.3653], ["C", 0.8333, 0.0, 0.3653], ["C", 0.6667, 0.1667, 0.3653], ["C", 0.8333, 0.5, 0.3653], ["C", 0.0, 0.8333, 0.3653], ["C", 0.0, 0.3333, 0.3653], ["H", 0.1667, 0.6667, 0.3419], ["H", 0.3333, 0.0, 0.3419], ["H", 0.1667, 0.1667, 0.3419], ["H", 0.3333, 0.5, 0.3419], ["H", 0.5, 0.8333, 0.3419], ["H", 0.5, 0.3333, 0.3419], ["H", 0.6667, 0.6667, 0.3419], ["H", 0.8333, 0.0, 0.3419], ["H", 0.6667, 0.1667, 0.3419], ["H", 0.8333, 0.5, 0.3419], ["H", 0.0, 0.8333, 0.3419], ["H", 0.0, 0.3333, 0.3419], ["Si", 0.9956, 0.4956, 0.0001], ["Si", 0.1654, 0.8309, 0.0002], ["Si", 0.9954, 0.9934, 0.0006], ["Si", 0.1639, 0.3304, 0.9988], ["Si", 0.326, 0.6652, 0.9992], ["Si", 0.3298, 0.1638, 0.0007], ["Si", 0.4949, 0.5048, 0.0005], ["Si", 0.6689, 0.8319, 0.9992], ["Si", 0.4988, 0.001, 0.9977], ["Si", 0.663, 0.3342, 0.9991], ["Si", 0.8318, 0.6632, 0.0026], ["Si", 0.8333, 0.1661, 0.998], ["C", 0.1622, 0.6648, 0.0138], ["C", 0.3325, 0.9983, 0.0133], ["C", 0.163, 0.1625, 0.0133], ["C", 0.3279, 0.4997, 0.0136], ["C", 0.4996, 0.833, 0.0115], ["C", 0.4962, 0.3346, 0.0128], ["C", 0.6651, 0.6661, 0.0143], ["C", 0.8317, 0.9993, 0.0131], ["C", 0.6654, 0.1668, 0.012], ["C", 0.8295, 0.4959, 0.0141], ["C", 0.0, 0.8311, 0.0144], ["C", 0.998, 0.3304, 0.0132], ["Si", 0.1658, 0.6662, 0.055], ["Si", 0.3333, 0.9994, 0.0548], ["Si", 0.1657, 0.1658, 0.0548], ["Si", 0.3318, 0.4999, 0.0548], ["Si", 0.5003, 0.8335, 0.0541], ["Si", 0.4994, 0.3337, 0.0547], ["Si", 0.666, 0.6667, 0.0553], ["Si", 0.8328, 0.0001, 0.0547], ["Si", 0.6666, 0.1666, 0.0541], ["Si", 0.8324, 0.4986, 0.0552], ["Si", 0.0006, 0.8332, 0.0554], ["Si", 0.9996, 0.3325, 0.0545], ["C", 0.1667, 0.5, 0.0687], ["C", 0.3333, 0.8333, 0.0687], ["C", 0.1667, 1.0, 0.0687], ["C", 0.3333, 0.3333, 0.0687], ["C", 0.5, 0.6667, 0.0687], ["C", 0.5, 0.1667, 0.0687], ["C", 0.6667, 0.5, 0.0687], ["C", 0.8333, 0.8333, 0.0687], ["C", 0.6667, 1.0, 0.0687], ["C", 0.8333, 0.3333, 0.0687], ["C", 0.0, 0.6667, 0.0687], ["C", 0.0, 0.1667, 0.0687], ["Si", 0.1667, 0.5, 0.1101], ["Si", 0.3333, 0.8333, 0.1101], ["Si", 0.1667, 1.0, 0.1101], ["Si", 0.3333, 0.3333, 0.1101], ["Si", 0.5, 0.6667, 0.1101], ["Si", 0.5, 0.1667, 0.1101], ["Si", 0.6667, 0.5, 0.1101], ["Si", 0.8333, 0.8333, 0.1101], ["Si", 0.6667, 1.0, 0.1101], ["Si", 0.8333, 0.3333, 0.1101], ["Si", 0.0, 0.6667, 0.1101], ["Si", 0.0, 0.1667, 0.1101], ["C", 0.1667, 0.6667, 0.1239], ["C", 0.3333, 0.0, 0.1239], ["C", 0.1667, 0.1667, 0.1239], ["C", 0.3333, 0.5, 0.1239], ["C", 0.5, 0.8333, 0.1239], ["C", 0.5, 0.3333, 0.1239], ["C", 0.6667, 0.6667, 0.1239], ["C", 0.8333, 0.0, 0.1239], ["C", 0.6667, 0.1667, 0.1239], ["C", 0.8333, 0.5, 0.1239], ["C", 0.0, 0.8333, 0.1239], ["C", 0.0, 0.3333, 0.1239], ["Si", 0.1667, 0.6667, 0.1652], ["Si", 0.3333, 0.0, 0.1652], ["Si", 0.1667, 0.1667, 0.1652], ["Si", 0.3333, 0.5, 0.1652], ["Si", 0.5, 0.8333, 0.1652], ["Si", 0.5, 0.3333, 0.1652], ["Si", 0.6667, 0.6667, 0.1652], ["Si", 0.8333, 0.0, 0.1652], ["Si", 0.6667, 0.1667, 0.1652], ["Si", 0.8333, 0.5, 0.1652], ["Si", 0.0, 0.8333, 0.1652], ["Si", 0.0, 0.3333, 0.1652], ["C", 1.0, 0.5, 0.1788], ["C", 0.1667, 0.8333, 0.1788], ["C", 0.0, 0.0, 0.1788], ["C", 0.1667, 0.3333, 0.1788], ["C", 0.3333, 0.6667, 0.1788], ["C", 0.3333, 0.1667, 0.1788], ["C", 0.5, 0.5, 0.1788], ["C", 0.6667, 0.8333, 0.1788], ["C", 0.5, 1.0, 0.1788], ["C", 0.6667, 0.3333, 0.1788], ["C", 0.8333, 0.6667, 0.1788], ["C", 0.8333, 0.1667, 0.1788], ["Si", 1.0, 0.5, 0.2203], ["Si", 0.1667, 0.8333, 0.2203], ["Si", 0.0, 0.0, 0.2203], ["Si", 0.1667, 0.3333, 0.2203], ["Si", 0.3333, 0.6667, 0.2203], ["Si", 0.3333, 0.1667, 0.2203], ["Si", 0.5, 0.5, 0.2203], ["Si", 0.6667, 0.8333, 0.2203], ["Si", 0.5, 1.0, 0.2203], ["Si", 0.6667, 0.3333, 0.2203], ["Si", 0.8333, 0.6667, 0.2203], ["Si", 0.8333, 0.1667, 0.2203], ["C", 0.1667, 0.6667, 0.2341], ["C", 0.3333, 0.0, 0.2341], ["C", 0.1667, 0.1667, 0.2341], ["C", 0.3333, 0.5, 0.2341], ["C", 0.5, 0.8333, 0.2341], ["C", 0.5, 0.3333, 0.2341], ["C", 0.6667, 0.6667, 0.2341], ["C", 0.8333, 0.0, 0.2341], ["C", 0.6667, 0.1667, 0.2341], ["C", 0.8333, 0.5, 0.2341], ["C", 0.0, 0.8333, 0.2341], ["C", 0.0, 0.3333, 0.2341], ["H", 0.1667, 0.6667, 0.2575], ["H", 0.3333, 0.0, 0.2575], ["H", 0.1667, 0.1667, 0.2575], ["H", 0.3333, 0.5, 0.2575], ["H", 0.5, 0.8333, 0.2575], ["H", 0.5, 0.3333, 0.2575], ["H", 0.6667, 0.6667, 0.2575], ["H", 0.8333, 0.0, 0.2575], ["H", 0.6667, 0.1667, 0.2575], ["H", 0.8333, 0.5, 0.2575], ["H", 0.0, 0.8333, 0.2575], ["H", 0.0, 0.3333, 0.2575], ["O", 0.9796, 0.969, 0.9645], ["O", 0.7715, 0.7028, 0.8612], ["Y", 0.7785, 0.5518, 0.7297], ["O", 0.5065, 0.8643, 0.6887], ["O", 0.9125, 0.2073, 0.7567], ["O", 0.8731, 0.951, 0.9101], ["Y", 0.358, 0.9208, 0.805], ["O", 0.3266, 0.4105, 0.8529], ["Y", 0.1043, 0.6295, 0.9316], ["O", 0.2062, 0.6898, 0.8031], ["O", 0.6658, 0.8351, 0.6353], ["O", 0.2874, 0.3026, 0.9052], ["O", 0.9395, 0.7149, 0.9134], ["Y", 0.1818, 0.5047, 0.6628], ["O", 0.3156, 0.2377, 0.698], ["O", 0.1503, 0.3646, 0.7076], ["O", 0.5046, 0.9976, 0.6362], ["O", 0.879, 0.35, 0.8108], ["O", 0.5628, 0.1366, 0.7932], ["O", 0.8067, 0.4823, 0.8537], ["O", 0.3142, 0.6711, 0.9636], ["O", 0.9255, 0.6314, 0.8001], ["O", 0.6519, 0.3369, 0.9627], ["Y", 0.5308, 0.0046, 0.7298], ["Ta", 0.7831, 0.5614, 0.8887], ["O", 0.6918, 0.1721, 0.6974], ["O", 0.883, 0.4921, 0.6962], ["O", 0.587, 0.4126, 0.8922], ["O", 0.4887, 0.5201, 0.9647], ["O", 0.5255, 0.2188, 0.7394], ["Y", 0.4786, 0.3577, 0.9366], ["O", 0.6416, 0.478, 0.7712], ["O", 0.3133, 0.2109, 0.7736], ["Ta", 0.8396, 0.7965, 0.9375], ["O", 0.7922, 0.7684, 0.7469], ["O", 0.3301, 0.1576, 0.9641], ["O", 0.8203, 0.0781, 0.8371], ["O", 0.9869, 0.983, 0.6348], ["O", 0.3417, 0.1679, 0.6369], ["Ta", 0.3536, 0.8584, 0.6653], ["Y", 0.5355, 0.2514, 0.6731], ["O", 0.5226, 0.3384, 0.8213], ["O", 0.6577, 0.1147, 0.882], ["O", 0.1757, 0.8354, 0.9632], ["Y", 0.3207, 0.5801, 0.824], ["O", 0.8606, 0.4348, 0.9056], ["Y", 0.4118, 0.2573, 0.8649], ["Y", 0.7124, 0.0263, 0.6635], ["Y", 0.7645, 0.1166, 0.7939], ["O", 0.1583, 0.4367, 0.7914], ["Y", 0.2647, 0.0558, 0.7314], ["O", 0.0174, 0.5205, 0.6361], ["O", 0.9884, 0.4929, 0.9648], ["O", 0.1874, 0.8435, 0.6368], ["Ta", 0.0132, 0.5239, 0.7912], ["O", 0.8371, 0.6697, 0.9671], ["O", 0.8231, 0.6615, 0.635], ["O", 0.1677, 0.3261, 0.6364], ["O", 0.5008, 0.4865, 0.6347], ["Ta", 0.3121, 0.9989, 0.9357], ["O", 0.1185, 0.4758, 0.855], ["O", 0.1711, 0.0159, 0.9173], ["O", 0.6817, 0.8228, 0.9626], ["O", 0.8643, 0.0262, 0.6977], ["O", 0.3881, 0.4959, 0.7467], ["Y", 0.1445, 0.283, 0.7607], ["O", 0.1648, 0.3166, 0.9637], ["Y", 0.5794, 0.7019, 0.7652], ["O", 0.6049, 0.916, 0.7658], ["O", 0.8499, 0.1806, 0.6344], ["Y", 0.7159, 0.222, 0.932], ["Ta", 0.2011, 0.407, 0.8842], ["O", 0.0561, 0.0408, 0.746], ["Y", 0.7143, 0.5675, 0.8198], ["O", 0.2642, 0.5643, 0.9091], ["Ta", 0.9202, 0.9124, 0.7178], ["Y", 0.9083, 0.319, 0.7165], ["Y", 0.7524, 0.9014, 0.8694], ["Ta", 0.5117, 0.278, 0.7797], ["O", 0.4702, 0.1511, 0.9135], ["O", 0.8328, 0.1634, 0.9619], ["O", 0.3761, 0.0365, 0.8518], ["Y", 0.1518, 0.1322, 0.6608], ["O", 0.6698, 0.6526, 0.9179], ["O", 0.4495, 0.8427, 0.8415], ["O", 0.4064, 0.5758, 0.6822], ["O", 0.3165, 0.8582, 0.9074], ["O", 0.6624, 0.3259, 0.636], ["Ta", 0.3777, 0.435, 0.7082], ["Y", 0.8743, 0.3103, 0.8599], ["O", 0.5508, 0.8352, 0.8934], ["O", 0.3381, 0.6921, 0.6357], ["Y", 0.6411, 0.6533, 0.6619], ["O", 0.1971, 0.7019, 0.6844], ["O", 0.5736, 0.4691, 0.7005], ["Y", 0.0684, 0.1496, 0.9314], ["O", 0.8301, 0.7252, 0.6946], ["O", 0.9471, 0.4895, 0.7522], ["O", 0.0108, 0.259, 0.8941], ["O", 0.0863, 0.9388, 0.6962], ["Ta", 0.4673, 0.9513, 0.8765], ["O", 0.5519, 0.6502, 0.8092], ["Y", 0.9867, 0.6836, 0.6665], ["O", 0.3761, 0.0153, 0.6903], ["O", 0.3305, 0.931, 0.7568], ["O", 0.4921, 0.0112, 0.9614], ["Y", 0.4834, 0.6992, 0.9339]]}, "definitions": "The barrier for holes is the channel's valence edge less the insulator's, and that for electrons is the insulator's conduction edge less the channel's. By our own rule, the glass's valence edge passes over one filled level for every 20 anions, which in oxides usually puts it 0.2 to 0.7 eV under the highest, and with nitrogen can put it further. Its conduction edge passes over up to as many empty levels that are spread over fewer than ten atoms.", "run_times": ["r²SCAN and HSE06 on the channel's crystal (8 atoms): 8 s on 16 vCPUs (Intel Xeon).", "melt, quench and vibrations of the glass with PET-MAD, 6 runs (101 atoms): 1,270 to 1,423 s each on 4 vCPUs (AMD EPYC).", "r²SCAN relaxation of the glass in the DFT code, 6 runs (101 atoms): 115 to 1,038 s each on 16 vCPUs (AMD EPYC, Intel Xeon).", "levels of the glass in the DFT code, once with HSE06 and twice with dielectric-dependent PBE0, 6 runs (101 atoms): 307 to 433 s each on 16 vCPUs (Intel Xeon).", "melt and quench of the insulator on the channel with PET-MAD, 10 runs (275 atoms): 508 to 1,639 s each on 16 vCPUs (AMD EPYC, Intel Xeon).", "r²SCAN relaxation of the stack in the DFT code, 10 runs (371 atoms): 217 to 518 s each on 16 vCPUs (Intel Xeon)."]}